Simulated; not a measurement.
{"material": "amorphous As₃₉S₆₁", "nominal_atomic_percent": {"As": 39.0, "S": 61.0}, "how_its_cells_were_made": "A learned potential (a NEP) cooled 6 melts of about 100 atoms (starting temperature 1200 K) at 0.7 K/ps, under 0.3 GPa, and another, PET-MAD, annealed them. VASP, in r²SCAN+rVV10 without spin, then relaxed each glass's atoms and volume at 0 K. The melts were cooled under a load, which was chosen to bring six trial glasses near their measured densities. So fast a quench leaves more disorder than a real glass has, and the composition may really crystallise or unmix.", "cells": 6, "density": {"method": "The volume that VASP's r²SCAN+rVV10 gave after the learned potential's quench.", "known_error": "It was about 4% under the measured density in 32 chalcogenide glasses and films.", "g_per_cm3": 3.07}, "thermal_conductivity": {"method": "Calculated by the harmonic theory of Allen and Feldman, in r²SCAN+rVV10 without spin, by our plane-wave PAW DFT code. That relaxed each cell's atoms again at its volume, to 0.003 eV/Å, and found its force constants by perturbation theory, at 300 eV and Γ. They were interpolated to 4×4×4 wavevectors, with the long-ranged forces of the Born charges. Those forces are left out in cell 6, where the filled and empty levels at that k-point, which may be a defect's, lie within 0.5 eV, and the levels there are smeared by 0.05 eV. A mode's diffusivity sums its couplings to the others by the heat flux, and we gave that sum's delta function a Gaussian's standard deviation of 0.54 to 0.59 meV, which is four spacings of the lower half of the modes. The modes have Bose–Einstein statistics, and the structure is frozen at every temperature. Anharmonicity, the long free paths of sound waves, any electrons' heat and a film's interfaces are left out.", "known_error": "It usually reads low, and it failed its check on changes. For about 35 chalcogenide glasses and films at room temperature, it gave a median of about 0.75 of the measured value, and 0.6 to 1.15 for eight in ten. Most bulk selenides read about 0.7, as did Ge₂Sb₂Te₅, the best-measured film, while one laboratory's films and two Te-rich glasses mostly read high. It followed the changes among bulk Ge–Ga–Se glasses, but among like tellurides it did worse than assuming none. Other temperatures are unchecked, and many such glasses soften or crystallise below 600 K.", "numerical_tests": "In tests on about ten chalcogenide cells, another k-point moved the value at 300 K by up to 4%, and the recommended 500 eV by about 1% at most. Leaving out the Born charges' forces lowered it by 2 to 6%. VASP's force constants, with our own sum, gave 7% more in one cell. Twice the atoms moved GeSe₂'s by −1 ± 3%.", "cautions": ["Some of these results are doubtful; see the notes after them."], "at_300_k_w_per_m_k": 0.185, "its_standard_error_over_the_cells": 0.006, "by_cell_at_300_k_w_per_m_k": {"1": 0.17, "2": 0.166, "3": 0.177, "4": 0.201, "5": 0.2, "6": 0.195}, "thermal_diffusivity_at_300_k_mm2_per_s": 0.13, "by_temperature_w_per_m_k": {"100 K": 0.149, "150 K": 0.167, "200 K": 0.176, "250 K": 0.182, "300 K": 0.185, "400 K": 0.188, "500 K": 0.19, "600 K": 0.191}, "notes_on_the_results": {"cautions": ["In cell 1, some interpolated modes away from Γ are imaginary, and are left out."]}}, "minimum_thermal_conductivity": {"method": "Cahill and Pohl's formula, for comparison, with the speeds of sound from Voigt's averages of VASP's r²SCAN+rVV10 elastic constants. For those a learned potential proposed how the ions follow a strain.", "known_error": "It reads high. For about 35 chalcogenides, the value at 300 K was a median 1.3 times the measured one, and 1.1 to 2.1 for eight in ten. Such cells' Young's moduli average about 14% under the measured ones, so the speeds are probably a little low.", "longitudinal_and_transverse_speeds_km_per_s": [2.52, 1.31], "at_300_k_w_per_m_k": 0.32, "at_high_temperature_w_per_m_k": 0.32}, "thermodynamics": {"method": "Our harmonic sums over the same r²SCAN+rVV10 modes of our DFT code, at constant volume.", "known_error": "They weren't checked against measurements. They leave out anharmonicity, expansion, the glass transition and the configurational entropy.", "heat_capacity_j_per_g_k": {"100 K": 0.285, "150 K": 0.367, "200 K": 0.415, "250 K": 0.444, "300 K": 0.462, "400 K": 0.482, "500 K": 0.492, "600 K": 0.498}, "vibrational_entropy_at_300_k_j_per_k_and_mole_of_atoms": 34.2, "zero_point_energy_mev_per_atom": 37.4}, "vibrations": {"method": "Our sums over the same harmonic r²SCAN+rVV10 modes and Allen–Feldman diffusivities of our DFT code, with the cells pooled. A participation ratio is 1 where all atoms share a mode's energy equally.", "known_error": "They weren't checked against measurements. In four cells of various glasses, VASP's wavenumbers agreed within about 5 cm⁻¹ (root mean square). So small a cell describes the lowest band poorly, and overstates a localised mode's participation ratio.", "columns": ["per cent of the modes", "their mean diffusivity in mm²/s", "per cent of the conductivity at 300 K", "their mean participation ratio at Γ", "per cent of the infrared intensity at Γ, by the Born charges of cells 1, 2, 3, 4 and 5"], "by_wavenumber_per_cm": {"0 to 50": [11.7, 0.361, 35.9, 0.46, 0.4], "50 to 100": [17.6, 0.193, 28.7, 0.43, 1.7], "100 to 150": [15.1, 0.114, 14.2, 0.36, 3.3], "150 to 200": [12.4, 0.052, 5.2, 0.23, 4.6], "200 to 250": [4.2, 0.014, 0.5, 0.1, 2.7], "250 to 300": [6.2, 0.069, 3.1, 0.15, 38.7], "300 to 350": [14.8, 0.075, 7.7, 0.23, 33.5], "350 to 400": [15.9, 0.046, 4.8, 0.2, 13.8], "400 to 450": [0.8, 0.009, 0.0, 0.06, 0.8], "450 to 500": [0.8, 0.001, 0.0, 0.02, 0.1], "500 to 550": [0.5, 0.0, 0.0, 0.02, 0.2]}}, "dielectric_response": {"method": "Perturbation theory in r²SCAN+rVV10 by our DFT code, on one shifted k-point, with the ions' part from the harmonic modes at Γ. One soft mode can dominate that part in a cell, so these are medians over cells 1, 2, 3, 4 and 5.", "known_error": "These weren't checked against measurements, and defect levels in a quenched cell's gap can inflate them. In 99 chalcogenide cells the electronic constant was a median 6% above that of a method in VASP, and the static one 9%.", "electronic_dielectric_constant": 6.12, "static_dielectric_constant": 8.84, "mean_born_charges_e": {"As": 1.9, "S": -1.23}}, "run_times": ["r²SCAN+rVV10 relaxation, perturbation theory with a field and Allen–Feldman sums in our DFT code, 5 runs (98 to 102 atoms): 544 to 848 s each on 16 vCPUs (AMD EPYC).", "r²SCAN+rVV10 relaxation, perturbation theory and Allen–Feldman sums in our DFT code (102 atoms): 632 s on 16 vCPUs (AMD EPYC)."]}